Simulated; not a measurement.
{"formula": "LaRhSn2", "space_group": "Cmcm", "property": "dilute substitutional solute", "of": {"solute": "Cu"}, "method": {"name": "r²SCAN supercell, relaxed in a fixed cell and corrected for its strain", "program": "dft", "known_error": "In pure non-magnetic metals, plain r²SCAN missed 22 measured heats of solution by 0.13 eV on average and up to 0.5, 32 changes of volume by 0.6 Å³ and up to 3.8, with transition metals' the worst, and 18 bindings with a vacancy by 0.07 eV and up to 0.2, and all three heats at saturation were 0.3 to 0.7 eV too high; no compound was checked."}, "notes": ["One atom of Cu took the place of one of Rh or Sn or La in a supercell of 48 atoms that repeats every 10.3 Å, and the atoms were relaxed in the fixed cell. Each of four unlike sites was calculated.", "An element's sites are numbered in the order in which the structure lists them.", "The values leave out spin–orbit coupling."], "structure": {"cell": {"a": 4.576, "b": 18.861, "c": 4.618}, "sites": [["La", "4c", 0, 0.112, 0.25], ["Rh", "4c", 0, 0.3205, 0.25], ["Sn", "4c", 0, 0.4556, 0.25], ["Sn", "4c", 0, 0.7492, 0.25]], "relaxed_in": "r²SCAN", "starting_structure": "a calculated one from the Materials Project"}, "values": {"replaces": "Rh", "heat_of_solution_from_its_element_eV": -0.15, "chemical_potential_of_the_replaced_atom_for_that_heat_from_its_element_eV": -1.02, "heat_of_solution_at_saturation_eV": -0.07, "change_of_volume_Å3_per_solute_atom": -2.0}, "ground_state": {"method": "r²SCAN", "program": "dft", "energy_above_hull_meV_per_atom": 0, "magnetic_order": "none"}, "notes_on_the_results": {"notes": ["Its heat of solution on Rh is −0.15 eV, counted from fcc Cu (space group Fm-3m), so dissolving it gives off heat. That is for the growth of the host that favours the solute most, with a chemical potential, counted from the element at 0 K, of −1.02 eV for Rh, in equilibrium with solid La₂RhSn₄ (structure by analogy). The heat would be 0.58 eV on Sn1, 1.05 eV on Sn2 and 2.29 eV on La, in the growth that favours each. So those differences needn't be site preferences. The Cu prefers the site of Rh to that of Sn1 by 1.10 eV where the host is grown poorest in Rh, the site of Rh to that of Sn1 by 0.67 eV where it is poorest in Sn, and the site of Rh to that of Sn1 by 0.94 eV where it is poorest in La. At saturation the heat on Rh is −0.07 eV, with chemical potentials, counted from the elements at 0 K, of −0.08 eV for Cu and −1.02 eV for Rh, in equilibrium with solid LaCu₂Sn₂ from the Materials Project and solid La₂RhSn₄ (structure by analogy). That heat depends on how stable solid La₂RhSn₄ really is, for which only a predicted structure was used. With little or no cost even then, it may dissolve far beyond the dilute limit, or form a compound that isn't listed.", "With the Cu on Rh, relaxing moves the nearest atoms: 5 Sn by between 0.05 Å inwards and 0.06 Å outwards. The Cu ends 0.11 Å off the site, and as nearest neighbours has 5 Sn at 2.49 to 2.67 Å. By the cell's stress and the host's bulk modulus, each atom of Cu would shrink the crystal by 2.0 Å³, or 8% of a mean atom's volume. The Cu has next to no moment.", "On Sn1 the Cu would change the volume by −12.0 Å³, and has 1 Rh at 2.50 Å and 2 Sn at 2.61 Å. On Sn2 it would change the volume by −9.6 Å³, and has 4 Rh at 2.58 Å. On La it would change the volume by −4.1 Å³, ends 1.64 Å off the site, and has 2 Rh at 2.65 Å, 3 Sn at 2.65 to 2.68 Å and 1 La at 3.01 Å.", "No site between the atoms was calculated. Each cell was relaxed again after the Cu had been pushed 0.3 Å off its place, so that no symmetry could hold it. That lowered the cell's energy by 0.04 eV for the lone Cu on Sn2 and 0.32 eV for the lone Cu on La, and the results above are for those forms. A lower form may still have been missed. Zero-point motion and the entropy of vibrations are left out."]}, "run_times": {"this_property": ["Choice of a supercell: 3 s on 16 vCPUs (AMD EPYC).", "r²SCAN single point, 17 runs: from 29 s (8 atoms, 720 k-points) to 4.3 min (48 atoms, 120 k-points) on 16 vCPUs (AMD EPYC), summing to 36 min.", "r²SCAN relaxation in a fixed cell, 14 runs (48 atoms, 18 k-points): from 45 s (4 steps) to 2.7 min (9 steps) on 16 vCPUs (AMD EPYC), summing to 19 min.", "Together these used 15 vCPU-hours.", "Its runs, timed or not, include those on the perfect crystal, but not any shared ones behind its elements' energies and its competing phases."]}}